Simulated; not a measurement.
{"formula": "CsKMg2P2", "space_group": "P4mm", "property": "electric field gradients and quadrupole couplings", "method": {"name": "r²SCAN+rVV10", "program": "dft", "known_error": "In our tests on 74 crystals, 83 quadrupole couplings of various elements lay typically 10% from the measured ones, and within 25% four times in five, though small ones can be far off."}, "notes": ["The gradients are for atoms at rest. Vzz is the tensor's principal value of largest size. A coupling is the size of eQVzz/h, for the isotope's tabulated quadrupole moment Q (Stone, IAEA, INDC(NDS)-0833, 2021). A site's number counts its element's sites in the structure's order.", "The remaining notes are on the crystal's structure and ground state.", "The gap in r²SCAN+rVV10 is typically 20 to 30% too narrow, by our tests."], "structure": {"cell": {"a": 4.46, "c": 8.117}, "sites": [["Cs", "1a", 0, 0, 0], ["K", "1b", 0.5, 0.5, 0.2922], ["Mg", "2c", 0.5, 0, 0.6261], ["P", "1a", 0, 0, 0.4525], ["P", "1b", 0.5, 0.5, 0.7949]], "relaxed_in": "r²SCAN+rVV10", "starting_structure": "a calculated one from the Open Quantum Materials Database"}, "values": {"sites": {"Cs": {"Vzz_1e21_V_per_m2": -3.29, "asymmetry": 0.0, "isotope": "133Cs", "quadrupole_coupling_size_MHz": 0.273, "highest_NQR_line_MHz": 0.058}, "K": {"Vzz_1e21_V_per_m2": 1.76, "asymmetry": 0.0, "isotope": "39K", "quadrupole_coupling_size_MHz": 2.57, "highest_NQR_line_MHz": 1.28}, "Mg": {"Vzz_1e21_V_per_m2": 0.76, "asymmetry": 0.43, "Vzz_axis": "along c", "isotope": "25Mg", "quadrupole_coupling_size_MHz": 3.64, "highest_NQR_line_MHz": 1.06}, "P1": {"Vzz_1e21_V_per_m2": -0.174, "asymmetry": 0.0}, "P2": {"Vzz_1e21_V_per_m2": 0.93, "asymmetry": 0.0}}}, "ground_state": {"method": "r²SCAN+rVV10", "program": "dft", "energy_above_hull_meV_per_atom": 16, "magnetic_order": "none"}, "run_times": {"this_property": ["r²SCAN+rVV10 single point with electric field gradients (6 atoms, 216 k-points): 12 s on 4 vCPUs (Intel Xeon)."]}}